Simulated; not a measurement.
{"material": "antimonene on BiClTe", "family": "stacked monolayers of unlike semiconductors", "design": {"first": "BiClTe", "second": "antimonene"}, "what": "The band offsets of one monolayer on another. The barrier for an electron is the second sheet's conduction edge less the first's, and for a hole the first's valence edge less the second's. Where a sheet's two faces are of different elements, the one named last faces the other sheet. A polar sheet's free structure may be given either way up. No sheet's stability was tested. Structures are Cartesian, in Å.", "method": "The programs are VASP 6.6.1 (our patched build r9) and our DFT code, both without spin polarisation. Each free sheet is relaxed in r²SCAN+rVV10 in VASP, within its structure type, after a rough relaxation in PBEsol. Its band edges against the vacuum are from HSE06 in VASP, plus a shift by spin–orbit coupling. Its r²SCAN edges, which are given for comparison, are also VASP's, without the coupling. For BiClTe, the spin–orbit shift is the difference between HSE06's bands with and without the coupling, in our DFT code. That sheet's bands are then interpolated onto a finer k-mesh, with the help of r²SCAN's bands with the coupling, also from our DFT code. The rise in the vacuum level across BiClTe is from HSE06 in VASP, plus what the coupling adds to it in our DFT code's HSE06. For antimonene, the spin–orbit shift is from r²SCAN in VASP. A slightly strained common cell gives the spacing, the binding and the dipole that joining makes, which is added to the offsets. The stack is relaxed in r²SCAN+rVV10 in VASP, with no dipole correction, and then in our DFT code, with a dipole correction, to forces of 0.03 eV/Å. Its binding and dipole are from single points in r²SCAN+rVV10 in our DFT code, with a dipole correction and without spin–orbit coupling. The common cell stands for a twisted or incommensurate stack, on which the spacing and binding depend. The sheets' mixing of states and screening of each other are left out, as are excitons, and an alloy is one ordered cell. The check against measurements used only VASP, with spin–orbit shifts from r²SCAN, so the steps in our DFT code are untested against measurement.", "check_against_measurements": {"summary": "No barrier for electrons was scored against a measurement in this family. Five between dichalcogenides of Mo, W or Pt were missed by 0.07 eV on average (Baranowski 2017, Li 2021, Catanzaro 2023, Zhao 2024, Zhang 2025). The one that was found for another sheet, from MoS₂ into BN, is converted from two measurements for holes that disagree (Xing 2020, Huberich 2026), and the calculation is 1.3 eV under their mean. The barrier for holes failed its check, mostly through doubtful measurements that it missed by up to 2.8 eV, as from WSe₂ into SnS₂ (Zribi 2019). It was 0.4 to 0.5 eV too small into BN from three dichalcogenides (Ulstrup 2019, Sushko 2020, Magorrian 2022), and 0.4 too large from MoSe₂ into PbI₂ (Xiao 2020). From WS₂ into GaS it is 0.97 eV, against 0.58 for stoichiometric GaS and 0.92 for a sulphur-poor film (Lu 2021). The least change below is a guess from those misses. No binding energy was checked.", "properties": {"barrier for electrons": {"bar": "unchecked", "least_change_taken_as_resolved": "0.6 eV"}}, "failed": {"barrier for holes": "an error in a change of 1.12 eV, against a bar of 0.35 and 1.07 for predicting no change, mostly through three doubtful measurements among nine"}}, "caution": "Some of these results are doubtful; see the notes after them.", "first": {"name": "BiClTe", "formula": "BiTeCl", "structure_type": "octahedra, like CdI₂", "edges_against_the_facing_vacuum_eV": {"r2SCAN": {"valence": -6.131, "conduction": -3.958}, "HSE06": {"valence": -6.347, "conduction": -3.876}, "HSE06_with_spin_orbit_shift": {"valence": -5.883, "conduction": -4.546}}, "edges_in_this_cell's_zone": ["Γ", "Γ"], "gap_eV": 1.337, "least_direct_gap_eV": 1.337, "vacuum_rise_from_far_to_facing_side_eV": -1.3, "before_relaxing": {"symbols": ["Cl", "Bi", "Te"], "cell": [[3.7752, 0.0, 0.0], [-1.8876, 3.269419, 0.0], [0.0, 0.0, 17.550974]], "positions": [[0.0, 2.179613, 7.0], [0.0, 0.0, 8.489593], [1.8876, 1.089806, 10.550974]]}, "relaxed": {"symbols": ["Cl", "Bi", "Te"], "cell": [[4.247868, 0.0, 0.0], [-2.123934, 3.678762, 0.0], [0.0, 0.0, 17.38931]], "positions": [[-0.0, 2.452508, 7.0], [-0.0, 0.0, 8.623537], [2.123934, 1.226254, 10.38931]]}}, "second": {"name": "antimonene", "formula": "Sb", "structure_type": "a buckled honeycomb", "edges_against_the_facing_vacuum_eV": {"r2SCAN": {"valence": -5.048, "conduction": -3.543}, "HSE06": {"valence": -5.178, "conduction": -3.441}, "HSE06_with_spin_orbit_shift": {"valence": -4.907, "conduction": -3.442}}, "edges_in_this_cell's_zone": ["Γ", "0.59 Å⁻¹ from Γ"], "gap_eV": 1.466, "least_direct_gap_eV": 1.919, "vacuum_rise_from_far_to_facing_side_eV": -0.0, "before_relaxing": {"symbols": ["Sb", "Sb"], "cell": [[4.292, 0.0, 0.0], [-2.146, 3.716981, 0.0], [0.0, 0.0, 15.506512]], "positions": [[0.0, 0.0, 7.0], [0.0, 2.477987, 8.506512]]}, "relaxed": {"symbols": ["Sb", "Sb"], "cell": [[4.071427, 0.0, 0.0], [-2.035714, 3.525959, 0.0], [0.0, 0.0, 15.631252]], "positions": [[0.0, 0.0, 7.0], [0.0, 2.35064, 8.631252]]}}, "alignment": "type II, with electrons in BiClTe and holes in antimonene, 0.35 eV apart", "barriers_from_first_into_second_eV": {"electron": 1.118, "hole": -0.989}, "stack": {"principal_strains": [[-0.0012, -0.0012], [0.0012, 0.0012]], "spacing_A": 3.651, "rigid_binding_meV_per_A2": 11.87, "rise_of_second_sheet_by_the_dipole_eV": 0.014, "before_relaxing": {"symbols": ["Cl", "Bi", "Te", "Cl", "Bi", "Te", "Cl", "Bi", "Te", "Cl", "Bi", "Te", "Cl", "Bi", "Te", "Cl", "Bi", "Te", "Cl", "Bi", "Te", "Cl", "Bi", "Te", "Cl", "Bi", "Te", "Cl", "Bi", "Te", "Cl", "Bi", "Te", "Cl", "Bi", "Te", "Sb", "Sb", "Sb", "Sb", "Sb", "Sb", "Sb", "Sb", "Sb", "Sb", "Sb", "Sb", "Sb", "Sb", "Sb", "Sb", "Sb", "Sb", "Sb", "Sb", "Sb", "Sb", "Sb", "Sb", "Sb", "Sb"], "cell": [[14.697403, 0.0, 0.0], [-7.348702, 12.728325, 0.0], [0.0, 0.0, 23.034562]], "positions": [[-1.224784, 10.606937, 7.0], [-3.674351, 10.606937, 8.623537], [-2.449567, 8.48555, 10.38931], [-1.224784, 6.364162, 7.0], [-3.674351, 6.364162, 8.623537], [-2.449567, 4.242775, 10.38931], [2.449567, 8.48555, 7.0], [-0.0, 8.48555, 8.623537], [1.224783, 6.364162, 10.38931], [6.123918, 10.606937, 7.0], [3.674351, 10.606937, 8.623537], [4.899134, 8.48555, 10.38931], [2.449567, 4.242775, 7.0], [-0.0, 4.242775, 8.623537], [1.224784, 2.121387, 10.38931], [6.123918, 6.364162, 7.0], [3.674351, 6.364162, 8.623537], [4.899134, 4.242775, 10.38931], [-4.899135, 8.48555, 7.0], [7.348701, 8.48555, 8.623537], [8.573485, 6.364162, 10.38931], [2.449567, 0.0, 7.0], [0.0, 0.0, 8.623537], [-6.123918, 10.606937, 10.38931], [6.123918, 2.121387, 7.0], [3.674351, 2.121387, 8.623537], [4.899134, 0.0, 10.38931], [9.798269, 4.242775, 7.0], [7.348702, 4.242775, 8.623537], [8.573485, 2.121387, 10.38931], [9.798269, 0.0, 7.0], [7.348702, 0.0, 8.623537], [1.224783, 10.606937, 10.38931], [-1.224784, 2.121387, 7.0], [11.023052, 2.121387, 8.623537], [12.247836, 0.0, 10.38931], [12.180979, 3.107306, 16.034562], [10.485125, 1.475469, 14.40331], [9.354556, 6.044611, 16.034562], [7.658701, 4.412775, 14.40331], [8.223986, 2.128204, 16.034562], [6.528131, 0.496367, 14.40331], [6.528132, 8.981917, 16.034562], [4.832277, 7.35008, 14.40331], [5.397563, 5.06551, 16.034562], [3.701708, 3.433673, 14.40331], [4.266993, 1.149102, 16.034562], [-4.777564, 12.24559, 14.40331], [3.701708, 11.919223, 16.034562], [2.005853, 10.287386, 14.40331], [2.571139, 8.002815, 16.034562], [0.875284, 6.370979, 14.40331], [1.440569, 4.086408, 16.034562], [-0.255286, 2.454571, 14.40331], [0.31, 0.17, 16.034562], [5.962846, 11.266488, 14.40331], [-0.255285, 10.940121, 16.034562], [-1.95114, 9.308284, 14.40331], [-1.385854, 7.023713, 16.034562], [11.615694, 5.391877, 14.40331], [-4.212278, 9.961019, 16.034562], [8.78927, 8.329182, 14.40331]]}, "relaxed": {"symbols": ["Cl", "Bi", "Te", "Cl", "Bi", "Te", "Cl", "Bi", "Te", "Cl", "Bi", "Te", "Cl", "Bi", "Te", "Cl", "Bi", "Te", "Cl", "Bi", "Te", "Cl", "Bi", "Te", "Cl", "Bi", "Te", "Cl", "Bi", "Te", "Cl", "Bi", "Te", "Cl", "Bi", "Te", "Sb", "Sb", "Sb", "Sb", "Sb", "Sb", "Sb", "Sb", "Sb", "Sb", "Sb", "Sb", "Sb", "Sb", "Sb", "Sb", "Sb", "Sb", "Sb", "Sb", "Sb", "Sb", "Sb", "Sb", "Sb", "Sb"], "cell": [[14.697403, 0.0, 0.0], [-7.348702, 12.728325, 0.0], [0.0, 0.0, 22.82977]], "positions": [[-1.304398, 10.585728, 7.066629], [-3.709166, 10.586857, 8.727749], [-2.466936, 8.426265, 10.444805], [-1.226381, 6.31545, 7.050873], [11.009422, 6.330626, 8.655158], [-2.46304, 4.206091, 10.430114], [2.431914, 8.500667, 7.054201], [-0.029148, 8.46738, 8.654303], [1.221361, 6.358301, 10.419687], [6.125633, 10.622241, 7.103144], [3.648713, 10.611162, 8.680561], [4.866197, 8.491994, 10.451355], [2.45533, 4.227942, 7.060408], [0.00089, 4.21214, 8.678567], [1.248165, 2.126991, 10.486509], [6.127526, 6.397745, 7.047664], [3.671402, 6.368843, 8.656473], [4.916111, 4.255455, 10.425753], [9.774477, 8.481789, 7.081414], [7.338641, 8.482822, 8.712162], [8.567288, 6.320997, 10.440073], [-4.934077, 12.701286, 7.109961], [7.336321, 12.713043, 8.753307], [8.547918, 10.577374, 10.527115], [6.091387, 2.113898, 7.030435], [3.667883, 2.111831, 8.687221], [-2.456711, 12.721219, 10.467196], [9.795258, 4.217333, 7.018472], [7.340281, 4.235716, 8.632288], [8.542927, 2.115747, 10.419708], [9.761025, -0.019133, 7.040224], [7.310146, -0.008438, 8.652936], [1.174608, 10.60162, 10.42334], [-1.208123, 2.066832, 7.081272], [11.001922, 2.099219, 8.654784], [12.192504, 0.010072, 10.475334], [12.169376, 3.135101, 15.711796], [10.520399, 1.51535, 14.029337], [9.313428, 6.080918, 15.666869], [7.653096, 4.41998, 14.030329], [8.270373, 2.15996, 15.664731], [6.617239, 0.479423, 14.058836], [6.58118, 9.009977, 15.633908], [4.780536, 7.311204, 14.197386], [5.440546, 5.008609, 15.747002], [3.676885, 3.466367, 14.110864], [4.297631, 1.117486, 15.612994], [-4.723715, 12.278479, 13.909845], [3.805947, 11.986991, 15.677681], [2.049069, 10.238142, 14.258078], [2.641827, 8.016601, 15.96237], [0.882528, 6.419329, 14.369154], [1.447291, 4.020215, 15.819854], [-0.271616, 2.554825, 14.065442], [0.344592, 0.169469, 15.524074], [5.963871, 11.241855, 13.958478], [-0.210151, 11.020013, 15.828081], [-1.842717, 9.328127, 14.205338], [-1.433359, 7.071375, 15.914607], [-3.038496, 5.480558, 14.156252], [-4.242977, 10.020691, 15.59865], [8.809683, 8.326361, 13.978441]]}}, "notes_on_the_results": {"warnings": ["In this cell antimonene ripples by 0.5 Å from crest to trough, in r²SCAN+rVV10. The spacing is between the faces' mean heights, and the binding is against the sheets held in that shape."]}, "run_times": ["HSE06 bands of a free sheet in our DFT code, on 12×12 k-points (3 atoms): 20 s on 16 vCPUs (Intel Xeon).", "HSE06 bands of a free sheet with spin–orbit coupling in our DFT code, on 12×12 k-points (3 atoms): 348 s on 16 vCPUs (Intel Xeon).", "r²SCAN bands of a free sheet with spin–orbit coupling in our DFT code, on 24×24 k-points (3 atoms): 67 s on 16 vCPUs (AMD EPYC).", "relaxation in r²SCAN+rVV10, in our DFT code (62 atoms): 90 s on 16 vCPUs (Intel Xeon).", "single point in r²SCAN+rVV10, in our DFT code, 3 runs (26 to 62 atoms): 13 to 27 s each on 16 vCPUs (AMD EPYC)."]}